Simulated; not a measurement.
{"formula": "NbF5", "space_group": "Pnma", "property": "relaxed structure and formation energy", "method": {"name": "r²SCAN+rVV10", "program": "dft", "known_error": "On crystals of molecules or chains in our tests, it missed measured formation enthalpies by 0.07 eV per atom and volumes by 3% on average; but in 131 F-rich crystals, r²SCAN+rVV10, mostly without a U, made every volume smaller than the measured one, by 6% on average. Its competing phases and elements may have used any of our builds. Put on one zero, their energies agreed within 0.13 meV per atom in nine of ten, but about one magnetic run in fifty ended in another state."}, "notes": ["A learned potential took the relaxation's first steps, and DFT finished it. No distortion of lower symmetry was looked for, except any that an order of spins or orbitals brings, so the crystal may be unstable against one.", "The hull is built from a list of measured and predicted phases of these elements, in the same method. Most of those were relaxed by a learned potential and then loosely by DFT, which in a few left the potential's cell as it was.", "In our tests the cohesive energies of 22 transition metals missed by 0.4 eV per atom on average, and a compound carries its elements' errors in proportion.", "A label such as F1 counts that element's sites, in the structure's order.", "The formation energy is relative to bcc Nb and F₂ molecules.", "The gap of a halide in r²SCAN+rVV10 is typically 25 to 35% too narrow, by our tests."], "structure": {"cell": {"a": 5.345, "b": 8.64, "c": 8.018}, "sites": [["Nb", "4c", 0.2335, 0.25, 0.0594], ["F", "4c", 0.048, 0.25, 0.5303], ["F", "4c", 0.0547, 0.25, 0.8659], ["F", "4c", 0.4247, 0.25, 0.2905], ["F", "8d", 0.2247, 0.0384, 0.1034]], "relaxed_in": "r²SCAN+rVV10", "before_relaxation": {"source": "a guess, made by putting other elements into another crystal's structure, and relaxing or resizing it with learned potentials", "space_group": "Pnma", "cell": {"a": 5.515, "b": 9.034, "c": 8.286}, "sites": [["Nb", "4c", 0.2268, 0.25, 0.0676], ["F", "4c", 0.0285, 0.25, 0.5251], ["F", "4c", 0.0525, 0.25, 0.8807], ["F", "4c", 0.4245, 0.25, 0.2893], ["F", "8d", 0.2274, 0.0473, 0.11]]}}, "values": {"formation_energy_eV_per_atom": -3.335, "energy_above_hull_meV_per_atom": 25, "cohesive_energy_eV_per_atom": 5.2, "band_gap_eV": 5.65, "gap_is_direct": true, "least_direct_gap_eV": 5.65, "density_g_per_cm3": 3.37, "volume_Å3_per_atom": 15.43, "magnetic_order": "none", "dimensions_of_bonding": 1, "is_polar": false, "nearest_neighbours_Å": {"Nb–F": 1.82}, "neighbours": {"Nb": "6 F at 1.82 to 2.12 Å [NbF₆ octahedron, uneven bonds, angles 81 to 99°]", "F1": "1 Nb at 1.83 Å", "F2": "1 Nb at 1.82 Å", "F3": "2 Nb at 2.04 and 2.12 Å (155° apart)", "F4": "1 Nb at 1.86 Å"}, "lowest_mixture_of_other_formulas": [{"formula": "NbF4", "space_group": "I4/mmm", "share_of_atoms": 0.833, "formation_energy_eV_per_atom": -3.25, "structure_is_from": "the Materials Project"}, {"formula": "F2", "space_group": "Cmce", "share_of_atoms": 0.167, "formation_energy_eV_per_atom": -0.092, "structure_is_from": "the Materials Project"}], "energy_above_that_mixture_meV_per_atom": -611}, "measured": ["Measured on NbF5 (monoclinic, C2/m): density 3.54 g/cm³ (calculated from X-ray cell).", "Measured on NbF5 (monoclinic, C2/m): density 3.54 g/cm³ (single crystal).", "Measured on NbF5 (C2/m): formation enthalpy -1813.8 kJ/mol (298 K).", "Measured on NbF5 (monoclinic, C2/m): formation enthalpy -1813 kJ/mol (298 K).", "Measured on NbF5 (C2/m): volume 14.72 Å³/atom (diffraction)."], "notes_on_the_results": {"notes": ["Through its 6 F, Nb shares corners with 2 Nb (Nb–F–Nb 155°).", "The strongest bonds, judged by their lengths, form chains, and the shortest contact between those is F–F at 2.69 Å.", "The crystal lies 25 meV per atom above another structure of this formula, one from the Materials Project in space group C2/m. That structure has a formation energy of −3.360 eV per atom and 13.3 Å³ per atom, and is listed with 24 atoms in its primitive cell. On its own mesh of k-points, that structure's gap is 5.5 eV in r²SCAN+rVV10.", "No moments survive from a start with parallel spins.", "The band gap is direct, at Γ."]}, "run_times": {"relaxation_and_ground_state": ["The learned potential PET-MAD, first guess at the structure, which DFT may not use (24 atoms): 16 s on 4 vCPUs (AMD EPYC).", "r²SCAN+rVV10 single point (24 atoms, 24 k-points, spin-polarised): 19 s on 4 vCPUs (AMD EPYC).", "r²SCAN+rVV10 relaxation, 2 runs (24 atoms): 7 s (24 k-points, 8 steps) and 13 s (120 k-points, 2 steps) on 16 vCPUs (AMD EPYC).", "r²SCAN+rVV10 single point with band energies (24 atoms, 24 k-points, bands at 54 k-points): 6 s on 16 vCPUs (AMD EPYC).", "r²SCAN+rVV10 single point with band energies (24 atoms, 24 k-points, bands at 4 k-points): 12 s on 4 vCPUs (AMD EPYC).", "Together these used 10 vCPU-minutes."]}}